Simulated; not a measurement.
{"formula": "Pd3Ga", "space_group": "I4/mcm", "property": "orbital make-up of the electronic states", "method": {"name": "r²SCAN, with Löwdin's projections of the states", "program": "our DFT code", "known_error": "In our tests on 61 crystals, our DFT code and VASP agreed within 0.05 eV on a centre and 1 point on a share nine times in ten, but another choice of orbitals often changes a share by 10 to 60% of itself, and typically moves a centre by 0.1 eV, or by 0.3 for an early metal's d and 0.7 for a metal's p."}, "notes": ["Our DFT code projects the states on free atoms' orbitals, made orthogonal by Löwdin's method, and our own script averages over energy, so counts and shares are approximate.", "A shell's centre is the mean energy of the middle 80% of its filled states, over all its element's atoms, and its marks are the means around their 10% and 90% points. Its count includes its share of the bonds, so a formally empty shell has one too.", "Energies are from the Fermi level, and states are counted down to −12 eV, or −17 for Ga 4s and Ga 4p. A shell may have gaps between its marks, so its centre is a mean and needn't be a level. Weight in a distant band can pull a mark far out, and the centre too.", "Densities of states are of both spins, and are converged to about 5%, except beside narrow peaks and in dips. Those at the Fermi level are averaged over about 0.1 eV, so beside a steep edge they take in its tail.", "The rest of the states lies in shells that aren't named, such as most elements' outer s, or in no orbital, as between the atoms. Most metals' empty p shells aren't projected on, so their neighbours' counts and shares take in part of that weight."], "structure": {"cell": {"a": 5.368, "c": 8.188}, "sites": [["Pd", "4a", 0, 0, 0.25], ["Pd", "8h", 0.1938, 0.6938, 0], ["Ga", "4b", 0, 0.5, 0.25]], "relaxed_in": "r²SCAN", "starting_structure": "a calculated one from the Alexandria database"}, "values": {"filled_shells": {"Pd 4d": {"electrons_per_atom": 9.3, "centre_eV": -2.7, "lower_mark_eV": -4.7, "upper_mark_eV": -0.8}, "Ga 4s": {"electrons_per_atom": 1.2, "centre_eV": -6.81, "lower_mark_eV": -8.4, "upper_mark_eV": -1.1}, "Ga 4p": {"electrons_per_atom": 2.0, "centre_eV": -3.82, "lower_mark_eV": -5.7, "upper_mark_eV": -1.2}}, "states_at_the_fermi_level_per_eV_per_atom": 0.5, "mean_states_per_eV_per_atom_in_ranges_from_the_fermi_level": {"−1.5 to 0 eV": 1.14, "−0.3 to 0 eV": 0.7, "0 to 0.3 eV": 0.42, "0 to 1.5 eV": 0.28}, "shares_at_the_fermi_level_percent": {"Pd 4d": 64, "Ga 4p": 12, "Ga 4s": 7, "the rest": 17}, "states_at_the_fermi_level_per_eV_per_atom_of_its_element": {"Pd 4d": 0.43, "Ga 4s": 0.14, "Ga 4p": 0.25}}, "ground_state": {"method": "r²SCAN", "program": "our DFT code", "energy_above_hull_meV_per_atom": 15, "magnetic_order": "none"}, "notes_on_the_results": {"notes": ["Within 1.5 eV of the Fermi level the density of states, per eV and atom and averaged over about 0.1 eV, is highest (1.75) at −1.10 eV. Within 1.5 eV of the Fermi level it is lowest (0.13) at +0.85 eV."]}, "run_times": {"this_property": ["Our DFT code, r²SCAN single point with density of states (8 atoms, 9×9×9 k-mesh, 16×16×16 k-mesh for the density of states): 19 s on 16 vCPUs (AMD EPYC)."]}}